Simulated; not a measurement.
{"formula": "WAs2O8", "space_group": "C2/m", "property": "electric field gradients and quadrupole couplings", "method": {"name": "r²SCAN+rVV10", "program": "dft", "known_error": "In our tests on 74 crystals, 83 quadrupole couplings of various elements lay typically 10% from the measured ones, and within 25% four times in five, though small ones can be far off."}, "notes": ["The gradients are for atoms at rest. Vzz is the tensor's principal value of largest size. A coupling is the size of eQVzz/h, for the isotope's tabulated quadrupole moment Q (Stone, IAEA, INDC(NDS)-0833, 2021). A site's number counts its element's sites in the structure's order.", "Spin–orbit coupling is left out, which can move the gradients at and beside W. In our tests it moved some heavy elements' by next to nothing, and Bi's in Bi₂Se₃ by over half.", "We haven't compared a gradient at W with measurement, so the known error doesn't cover it.", "The remaining notes are on the crystal's structure and ground state.", "The gap in r²SCAN+rVV10 is typically 20 to 30% too narrow, by our tests."], "values": {"sites": {"W": {"Vzz_1e21_V_per_m2": 4.39, "asymmetry": 0.03}, "As1": {"Vzz_1e21_V_per_m2": -14.4, "asymmetry": 0.14, "Vzz_axis": "towards a neighbouring O", "isotope": "75As", "quadrupole_coupling_size_MHz": 109, "highest_NQR_line_MHz": 54.5}, "As2": {"Vzz_1e21_V_per_m2": -7.48, "asymmetry": 0.38, "Vzz_axis": "at 13° to its shortest bond (to O)", "isotope": "75As", "quadrupole_coupling_size_MHz": 56.3, "highest_NQR_line_MHz": 28.8}, "O1": {"Vzz_1e21_V_per_m2": -4.54, "asymmetry": 0.06, "isotope": "17O", "quadrupole_coupling_size_MHz": 2.81, "highest_NQR_line_MHz": 0.843}, "O2": {"Vzz_1e21_V_per_m2": 15.9, "asymmetry": 0.06, "isotope": "17O", "quadrupole_coupling_size_MHz": 9.87, "highest_NQR_line_MHz": 2.96}, "O3": {"Vzz_1e21_V_per_m2": 15.5, "asymmetry": 0.06, "isotope": "17O", "quadrupole_coupling_size_MHz": 9.59, "highest_NQR_line_MHz": 2.88}, "O4": {"Vzz_1e21_V_per_m2": 15.8, "asymmetry": 0.65, "isotope": "17O", "quadrupole_coupling_size_MHz": 9.79, "highest_NQR_line_MHz": 2.74}, "O5": {"Vzz_1e21_V_per_m2": 12.9, "asymmetry": 0.21, "isotope": "17O", "quadrupole_coupling_size_MHz": 7.97, "highest_NQR_line_MHz": 2.37}, "O6": {"Vzz_1e21_V_per_m2": 13.8, "asymmetry": 0.15, "isotope": "17O", "quadrupole_coupling_size_MHz": 8.53, "highest_NQR_line_MHz": 2.55}}}, "structure": {"cell": {"a": 15.398, "b": 5.295, "c": 7.271, "beta": 102.94}, "sites": [["W", "4i", 0.0918, 0, 0.2897], ["As", "4i", 0.3359, 0, 0.9529], ["As", "4i", 0.345, 0, 0.3931], ["O", "4i", -0.0204, 0, 0.2337], ["O", "4i", 0.2285, 0, 0.8843], ["O", "4i", 0.2371, 0, 0.3664], ["O", "4i", 0.3864, 0, 0.1927], ["O", "8j", 0.1065, 0.256, 0.1154], ["O", "8j", 0.103, 0.2507, 0.4883]], "relaxed_in": "r²SCAN+rVV10", "starting_structure": "a guess, made by putting other elements into another crystal's structure, and relaxing or resizing it with learned potentials"}, "ground_state": {"method": "r²SCAN+rVV10", "program": "dft", "energy_above_hull_meV_per_atom": 69, "magnetic_order": "none"}, "notes_on_the_results": {"notes": ["By Löwdin's projections, As1's p orbital along the axis of Vzz holds 0.63 electrons, and the two across it 0.66 each on average; As2's p orbital along the axis of Vzz holds 0.63 electrons, and the two across it 0.65 each on average. These counts move charge from anions to cations, so they compare only between sites with like neighbours, and to about 0.03 electron. In our tests an imbalance of under 0.2 electron followed the gradient poorly."]}, "run_times": {"this_property": ["r²SCAN+rVV10 single point with electric field gradients (22 atoms, 144 k-points): 13 s on 16 vCPUs (AMD EPYC).", "r²SCAN+rVV10 single point (22 atoms, 144 k-points): 19 s on 16 vCPUs (AMD EPYC).", "Together these used 8.5 vCPU-minutes."]}}